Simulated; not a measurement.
{"formula": "K2Np3O8(TeO3)2", "space_group": "P-1", "property": "relaxed structure and formation energy", "method": {"name": "r²SCAN+U (U = 1 eV on Np)", "program": "dft", "known_error": "On 18 oxides and halides of Np and Pu in our tests, each left out of the fit of its elements' energies, it missed measured formation enthalpies by 0.04 eV per atom on average, but, partly against estimated enthalpies, it put some halides 0.05 to 0.27 too low."}, "notes": ["A learned potential took the relaxation's first steps, and DFT finished it. No distortion of lower symmetry was looked for, except any that an order of spins or orbitals brings, so the crystal may be unstable against one.", "The values with spin–orbit coupling rest on a further run, with no atom moved and the spins started along c. All the others leave it out.", "The hull is built from a list of measured and predicted phases of these elements, in the same method. Most of those were relaxed by a learned potential and then loosely by DFT, which in a few left the potential's cell as it was.", "The energies of the metals with a U, and of O₂, F₂ and Cl₂, each have a shift that is fitted to measured formation enthalpies.", "A label such as Np1 counts that element's sites, in the structure's order.", "The formation energy is relative to bcc K, Np's fitted energy, trigonal Te and O₂'s fitted energy.", "Our list of phases has no other structure of this formula, so none was compared.", "The moments on neptunium are the spins alone, without the orbital moment, which opposes the spin and is usually as large or larger. The real moments on neptunium, and their order, may be quite different, or they may vanish.", "Neptunium has no stable isotope, so this crystal is radioactive.", "The formation energy isn't corrected for spin–orbit coupling.", "In our tests on NpO₂ and PuO₂, the gap in r²SCAN+U was 0.9 to 1.4 eV too narrow (against the measured gaps in McCleskey et al., J. Appl. Phys. 113, 013515, 2013).", "With spin–orbit coupling a gap in r²SCAN+U is usually too narrow, so it needn't be nearer the real one than the gap without.", "r²SCAN+U can choose the wrong magnetic order, or give one to a crystal that really has none."], "caution": "Some of these results are doubtful; see the notes after them.", "values": {"formation_energy_eV_per_atom": -2.386, "energy_above_hull_meV_per_atom": 0, "band_gap_eV": 1.81, "gap_is_direct": false, "least_direct_gap_eV": 1.84, "density_g_per_cm3": 5.94, "volume_Å3_per_atom": 16.89, "magnetic_order": "ferrimagnetic", "kind_of_order_is_decided_in_this_method": false, "net_moment_μB_per_formula_unit": 1.0, "band_gap_with_spin_orbit_eV": 1.46, "dimensions_of_bonding": 3, "is_polar": false, "nearest_neighbours_Å": {"Np–O": 1.78, "Te–O": 1.87, "K–O": 2.76}, "neighbours": {"K": "8 O at 2.76 to 3.17 Å [1 more O at 3.58 Å]", "Np1": "6 O (2 at 1.80, 2 at 2.19 and 2 at 2.32 Å, the nearest two 180° apart) [NpO₆ octahedron, uneven bonds, angles 72 to 108°]", "Np2": "7 O (2 at 1.78 to 1.80 and 5 at 2.24 to 2.49 Å, the nearest two 178° apart) [distorted NpO₇ pentagonal bipyramid]", "Te": "3 O (1 at 1.87 and 2 at 1.88 Å) [TeO₃ trigonal pyramid]", "O1 and O7": "1 Np at 1.80 Å and 2 K at 2.77 to 2.88 Å", "O2": "1 Te at 1.88 Å and 2 Np at 2.32 and 2.49 Å", "O3": "1 Te at 1.88 Å, 1 Np at 2.45 Å and 1 K at 2.82 Å", "O4": "3 Np (1 at 2.19, 1 at 2.24 and 1 at 2.37 Å) and 1 K at 3.09 Å", "O5": "1 Te at 1.87 Å, 1 Np at 2.24 Å and 1 K at 3.17 Å", "O6": "1 Np at 1.78 Å and 1 K at 2.76 Å"}, "shortest_distances_of_other_pairs_Å": {"Np–Np": 3.77, "K–Np": 3.94}, "lowest_mixture_of_other_formulas": [{"formula": "KTe2O6", "space_group": "C2/m", "share_of_atoms": 0.429, "formation_energy_eV_per_atom": -1.362, "structure_is_from": "the Materials Project"}, {"formula": "K2Np2O7", "space_group": "Imma", "share_of_atoms": 0.262, "formation_energy_eV_per_atom": -2.816, "structure_is_from": "Alexandria"}, {"formula": "Np2O5", "space_group": "C2/c", "share_of_atoms": 0.167, "formation_energy_eV_per_atom": -3.232, "structure_is_from": "the Materials Project"}, {"formula": "NpO2", "space_group": "Fm-3m", "share_of_atoms": 0.143, "formation_energy_eV_per_atom": -3.662, "structure_is_from": "the Materials Project"}], "energy_above_that_mixture_meV_per_atom": -3}, "structure": {"cell": {"a": 6.957, "b": 6.832, "c": 8.02, "alpha": 103.51, "beta": 101.07, "gamma": 99.64}, "sites": [["K", "2i", 0.2918, 0.6039, 0.1645], ["Np", "1a", 0, 0, 0], ["Np", "2i", 0.4026, 0.8305, 0.7661], ["Te", "2i", 0.1548, 0.3144, 0.4817], ["O", "2i", 0.0371, 0.2282, 0.9236], ["O", "2i", 0.0346, 0.7951, 0.7374], ["O", "2i", 0.1917, 0.5959, 0.488], ["O", "2i", 0.3184, 0.9932, 0.0284], ["O", "2i", 0.3636, 0.2697, 0.3713], ["O", "2i", 0.4004, 0.0494, 0.6813], ["O", "2i", 0.3953, 0.6042, 0.8452]], "relaxed_in": "r²SCAN+U (U = 1 eV on Np)", "before_relaxation": {"source": "a guess, made by putting other elements into another crystal's structure, and relaxing or resizing it with learned potentials", "space_group": "P-1", "cell": {"a": 6.95, "b": 7.072, "c": 8.102, "alpha": 106.52, "beta": 101.99, "gamma": 97.53}, "sites": [["K", "2i", 0.2978, 0.6106, 0.1661], ["Np", "1a", 0, 0, 0], ["Np", "2i", 0.405, 0.8318, 0.7642], ["Te", "2i", 0.1603, 0.3232, 0.489], ["O", "2i", 0.0294, 0.2299, 0.9408], ["O", "2i", 0.0322, 0.8119, 0.7293], ["O", "2i", 0.1838, 0.5911, 0.4853], ["O", "2i", 0.3181, 0.998, 0.0264], ["O", "2i", 0.3717, 0.2729, 0.3823], ["O", "2i", 0.3977, 0.0421, 0.6812], ["O", "2i", 0.4006, 0.6132, 0.8419]]}}, "notes_on_the_results": {"notes": ["Through its 6 O, Np1 shares edges with 2 Np, and corners with 2 Np (Np–O–Np 133°) and 2 Te. Through its 7 O, Np2 shares edges with 2 Np, and corners with 1 Np and 3 Te. Through its 3 O, Te shares corners with 4 Np. That count leaves out K.", "The magnetic order is undecided, since the lowest states are too close to rank with confidence.", "The gap depends on the order: in r²SCAN+U and on the same k-points, another state, with opposed spins and no net moment, has a gap that is 0.10 eV wider.", "Occupations of the f shells' natural orbitals, out of 1 for each spin, with U = 1 eV on Np: Np1, majority 1.00, 0.60, 0.29, 0.26, 0.16, 0.10, 0.07 and minority 0.55, 0.24, 0.22, 0.13, 0.08, 0.07, 0.01; Np2, majority 1.00, 0.61, 0.27, 0.26, 0.15, 0.10, 0.06 and minority 0.57, 0.23 × 2, 0.12, 0.08, 0.06, 0.01. These 5f orbitals are found without spin–orbit coupling, which would mix them, so the real states are combinations of them.", "The electrons with a U may settle in several states, and this is the lowest that a search found in this cell.", "The band gap runs from the top of the valence bands at Γ in the minority spin to the bottom of the conduction bands at a point near k = (0.27, −0.57, 0.37) in the other. The least direct gap within one spin lies at a point near k = (−0.26, 0.06, 0.08). Here k is in the reciprocal axes of the conventional cell."]}, "run_times": {"relaxation_and_ground_state": ["The learned potential PET-OMat, first guess at the structure, which DFT may not use (21 atoms): 14 s on 4 vCPUs (AMD EPYC).", "r²SCAN+U single point, 31 runs (spin-polarised): from 25 s (42 atoms, 18 k-points, light settings) to 4.4 min (21 atoms, 144 k-points) on 16 vCPUs, summing to 38 min.", "r²SCAN+U single point, 3 runs (21 atoms, light settings): from 47 s to 2.2 min (both of those: 18 k-points, spin-polarised) on 4 vCPUs (Intel Xeon), summing to 4.9 min.", "r²SCAN+U search for the lowest filling of the orbitals, 2 runs (21 atoms, 8 k-points, spin-polarised, light settings): 1.8 to 2.7 min each on 4 vCPUs (Intel Xeon).", "r²SCAN+U relaxation (21 atoms, 36 k-points, spin-polarised, 14 steps): 8.4 min on 16 vCPUs (Intel Xeon).", "r²SCAN+U single point with band energies, 4 runs (21 atoms, spin-polarised): from 44 s (18 k-points, bands at 20 k-points) to 5.0 min (144 k-points, bands at 125 k-points) on 16 vCPUs, summing to 11 min.", "r²SCAN+U+SOC single point with band energies, 2 runs (21 atoms, 18 k-points): 7.5 min (bands at 20 k-points) and 46 min (with a search for the band edges over many further k-points) on 16 vCPUs (Intel Xeon).", "Together these used 30 vCPU-hours."]}}